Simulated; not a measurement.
{"material": "amorphous C₄₀Si₃₉H₂₁ at 2.234 g/cm³", "family": "covalent amorphous films", "design": {"base": "C", "second": "Si", "second_percent": 39, "third": "H", "third_percent": 21, "fourth": null, "fourth_percent": 0, "packing": 92}, "nominal_atomic_percent": {"C": 40.0, "H": 21.0, "Si": 39.0}, "method": "One cell of this glass, which learned potentials quenched from the melt and DFT then relaxed. One cell's values scatter about the glass's. Springs hindered gas molecules from forming while it was hot, and where there is Si they also hinder any O from bonding to C or H. The density is an input. So fast a quench leaves far more dangling bonds than a real film has, and the composition may really crystallise or unmix. VASP then calculated the cells in r²SCAN+rVV10 at one k-point, without spin. A cell counts as relaxed if no force is over 0.15 eV/Å. A learned potential proposes how the ions follow a strain or a field, and directions in which it slides are pinned. That can leave one cell's modulus a fifth too high. The moduli are Voigt's averages, an upper bound. Neighbours are counted within 0.4 Å of the sum of their covalent radii but not across four-membered rings, and their means are over the atoms other than hydrogen. The mean bond length averages each kind of bond's median, and leaves out bonds to hydrogen. The formation energy is from the elements' crystals and molecules, whose runs had their own cutoff and k-meshes, with no correction. The electrons' responses are plain r²SCAN's. The spectrum is of independent electrons on a finer mesh, with the empty bands raised by HSE06's shift. The index is at 633 nm, from ε∞ in a finite field, with that spectrum's dispersion. A defect's absorption can pull a cell's index below √ε∞.", "check_against_measurements": {"summary": "Against measurements on deposited films, at their measured densities, this method's mean error, and its root-mean-square error in a change, were: Young's modulus 15% high and 31% (9 cases, and 4 with no value); index 31% high and 76% (10 cases, and 7 with no value); dielectric constant κ 4% low and 23% (13 cases, and 1 with no value). Over amorphous materials of all sorts, they were 1% high and 2% for 50 bond lengths, and 1% high and 13% for 53 coordination numbers. The index did no better than predicting no change. No formation energy or thermal conductivity was compared.", "properties": {"Young's modulus": {"bar": "missed, with an error in a change of 31%, against a bar of 22% and 143% for predicting no change", "least_change_taken_as_resolved": "37%"}, "dielectric constant κ": {"bar": "missed, with an error in a change of 23%, against a bar of 15% and 40% for predicting no change", "least_change_taken_as_resolved": "27%"}, "mean bond length": {"bar": "missed, with an error in a change of 2.7% among films, against a bar of 2% and 22% for predicting no change", "least_change_taken_as_resolved": "4%"}, "mean coordination number": {"bar": "missed, with an error in a change of 13% (15% among films), against a bar of 10% and 69% for predicting no change", "least_change_taken_as_resolved": "17%"}}, "failed": {"refractive index": "an error in a change of 76%, against a bar of 3.5% and 18% for predicting no change"}}, "atoms_in_the_cell": {"C": 46, "H": 24, "Si": 45}, "density_g_per_cm3": 2.234, "youngs_modulus_gpa": 159.736, "mean_coordination": 3.78, "mean_bond_length_angstrom": 1.943, "formation_energy_ev_per_atom": 0.153, "pressure_gpa": -4.821, "bulk_modulus_gpa": 77.559, "shear_modulus_gpa": 69.045, "electronic_dielectric_constant": 7.207, "hse06_gap_between_levels_at_gamma_ev": 1.351, "failures": [], "structure_from_the_learned_potential": {"cubic_cell_side_angstrom": 11.101, "positions_angstrom": {"C": [[10.577, 4.582, 4.145], [7.819, 3.717, 5.102], [10.595, 6.482, 1.756], [6.057, 2.477, 9.411], [8.422, 6.841, 4.574], [2.245, 6.052, 3.674], [1.752, 3.457, 5.921], [10.37, 4.29, 7.183], [2.381, 7.223, 8.675], [8.255, 2.657, 5.84], [0.211, 9.106, 9.56], [2.91, 9.636, 10.578], [8.506, 9.046, 3.272], [8.772, 9.901, 2.088], [5.102, 4.027, 3.505], [2.931, 9.056, 2.247], [7.975, 4.991, 2.279], [10.622, 6.294, 9.707], [2.76, 3.228, 5.042], [6.778, 0.015, 5.406], [2.367, 3.777, 10.153], [5.604, 8.739, 1.713], [5.462, 2.76, 6.384], [1.029, 3.977, 1.915], [9.783, 10.913, 7.53], [1.09, 0.876, 9.55], [3.903, 1.421, 0.159], [0.538, 1.465, 8.261], [7.428, 5.363, 9.432], [2.672, 10.067, 7.615], [3.356, 2.04, 8.217], [4.654, 5.109, 8.49], [8.327, 8.243, 8.626], [1.645, 4.198, 8.903], [9.271, 10.731, 10.625], [5.094, 4.53, 0.449], [0.231, 8.741, 0.052], [2.526, 3.727, 1.937], [5.171, 7.401, 10.065], [8.235, 7.735, 0.244], [6.187, 10.405, 10.556], [7.14, 8.31, 7.963], [8.45, 7.693, 3.309], [2.439, 6.55, 0.522], [10.506, 1.142, 7.574], [4.358, 9.711, 1.863]], "H": [[5.809, 10.616, 5.405], [0.027, 7.627, 7.266], [7.503, 10.371, 5.728], [3.047, 5.696, 6.437], [6.887, 9.226, 7.419], [8.774, 11.062, 7.145], [0.662, 3.986, 0.88], [8.485, 9.578, 4.216], [5.379, 7.405, 4.12], [5.837, 5.463, 5.75], [2.047, 10.406, 6.777], [2.672, 9.408, 3.25], [7.29, 5.537, 8.349], [8.062, 3.265, 7.888], [10.281, 10.306, 6.758], [9.416, 4.81, 7.035], [7.025, 0.296, 4.383], [9.145, 7.204, 5.314], [7.444, 6.927, 5.06], [9.286, 10.809, 2.422], [4.611, 10.379, 2.691], [3.985, 0.592, 6.079], [6.413, 9.231, 2.259], [10.807, 2.19, 5.212]], "Si": [[3.03, 1.905, 1.772], [3.274, 7.73, 10.326], [0.494, 5.514, 2.882], [8.788, 3.413, 1.626], [3.005, 7.144, 2.274], [0.884, 0.812, 1.792], [1.716, 10.208, 9.267], [5.273, 7.146, 2.644], [3.962, 0.359, 7.762], [7.707, 3.449, 9.313], [1.663, 9.705, 0.976], [5.612, 5.55, 10.051], [5.999, 4.099, 5.184], [4.864, 3.217, 8.107], [10.008, 2.526, 6.431], [0.4, 4.771, 5.77], [3.167, 8.214, 7.27], [5.404, 2.64, 0.05], [6.993, 1.848, 1.612], [6.164, 0.605, 8.873], [1.762, 2.767, 7.651], [5.402, 7.344, 8.166], [6.88, 1.506, 6.555], [7.689, 10.976, 0.556], [10.81, 3.021, 2.894], [6.36, 8.503, 11.076], [5.061, 2.11, 3.097], [8.77, 6.678, 1.783], [3.116, 4.724, 0.439], [4.367, 10.662, 0.174], [9.66, 3.068, 10.516], [2.077, 6.554, 5.516], [4.2, 2.006, 5.279], [10.898, 4.556, 9.03], [0.449, 6.862, 0.3], [0.487, 7.507, 8.672], [6.014, 5.026, 2.133], [8.706, 6.775, 9.787], [9.592, 9.793, 9.026], [3.209, 4.339, 3.558], [9.551, 9.162, 0.589], [2.676, 1.967, 9.993], [8.746, 5.008, 4.095], [10.712, 0.968, 10.832], [2.877, 5.478, 8.371]]}}, "structure_relaxed_by_dft": {"cubic_cell_side_angstrom": 11.101, "positions_angstrom": {"C": [[10.583, 4.568, 4.124], [7.819, 3.706, 5.095], [10.6, 6.53, 1.764], [6.075, 2.46, 9.411], [8.41, 6.838, 4.592], [2.235, 6.059, 3.677], [1.754, 3.459, 5.915], [10.366, 4.299, 7.175], [2.389, 7.228, 8.677], [8.248, 2.638, 5.842], [0.209, 9.124, 9.551], [2.909, 9.649, 10.593], [8.517, 9.054, 3.312], [8.761, 9.904, 2.105], [5.102, 4.035, 3.508], [2.932, 9.051, 2.27], [7.979, 4.994, 2.28], [10.633, 6.309, 9.694], [2.759, 3.208, 5.03], [6.755, 11.087, 5.379], [2.382, 3.78, 10.162], [5.607, 8.728, 1.714], [5.453, 2.74, 6.385], [1.036, 3.991, 1.879], [9.768, 10.912, 7.527], [1.099, 0.884, 9.555], [3.911, 1.426, 0.157], [0.537, 1.472, 8.255], [7.451, 5.358, 9.43], [2.675, 10.069, 7.601], [3.352, 2.037, 8.215], [4.67, 5.095, 8.499], [8.333, 8.25, 8.628], [1.651, 4.211, 8.901], [9.273, 10.744, 10.648], [5.119, 4.533, 0.459], [0.24, 8.751, 0.035], [2.54, 3.742, 1.925], [5.162, 7.403, 10.06], [8.24, 7.74, 0.24], [6.185, 10.41, 10.568], [7.14, 8.318, 7.969], [8.436, 7.702, 3.331], [2.438, 6.553, 0.521], [10.5, 1.138, 7.579], [4.362, 9.711, 1.885]], "H": [[5.776, 10.597, 5.37], [0.043, 7.664, 7.248], [7.472, 10.331, 5.708], [3.013, 5.666, 6.51], [6.881, 9.248, 7.438], [8.754, 11.056, 7.141], [0.699, 4.023, 0.831], [8.536, 9.588, 4.262], [5.361, 7.391, 4.114], [5.825, 5.437, 5.791], [2.029, 10.407, 6.772], [2.658, 9.392, 3.277], [7.288, 5.553, 8.347], [8.061, 3.229, 7.862], [10.268, 10.301, 6.754], [9.407, 4.817, 7.018], [7.009, 0.25, 4.347], [9.122, 7.196, 5.351], [7.42, 6.878, 5.071], [9.267, 10.832, 2.421], [4.616, 10.359, 2.735], [3.896, 0.583, 5.952], [6.43, 9.188, 2.272], [10.845, 2.217, 5.236]], "Si": [[3.04, 1.923, 1.766], [3.263, 7.726, 10.33], [0.49, 5.523, 2.86], [8.791, 3.419, 1.6], [3.002, 7.134, 2.272], [0.881, 0.828, 1.829], [1.718, 10.216, 9.273], [5.272, 7.14, 2.636], [3.945, 0.368, 7.784], [7.72, 3.437, 9.287], [1.659, 9.694, 0.999], [5.626, 5.549, 10.054], [6.0, 4.087, 5.187], [4.87, 3.208, 8.117], [10.007, 2.525, 6.436], [0.395, 4.786, 5.747], [3.185, 8.212, 7.263], [5.402, 2.649, 0.041], [6.985, 1.863, 1.623], [6.179, 0.586, 8.885], [1.753, 2.782, 7.649], [5.411, 7.347, 8.154], [6.867, 1.482, 6.524], [7.687, 10.968, 0.601], [10.821, 3.026, 2.849], [6.364, 8.499, 11.071], [5.051, 2.103, 3.105], [8.775, 6.698, 1.793], [3.137, 4.732, 0.434], [4.363, 10.667, 0.197], [9.675, 3.068, 10.491], [2.085, 6.556, 5.522], [4.186, 1.987, 5.282], [10.915, 4.578, 9.02], [0.448, 6.873, 0.291], [0.5, 7.526, 8.664], [6.034, 5.017, 2.132], [8.729, 6.777, 9.789], [9.584, 9.811, 9.037], [3.201, 4.351, 3.555], [9.566, 9.156, 0.606], [2.679, 1.981, 9.997], [8.751, 5.003, 4.101], [10.725, 0.978, 10.835], [2.883, 5.479, 8.358]]}}, "run_times": ["melt and quenches on learned NEPs in LAMMPS, and an anneal on PET-MAD-S 1.6, 6 runs (113 to 115 atoms): 4,940 to 6,795 s each on 4 vCPUs (AMD EPYC).", "r²SCAN+rVV10 relaxation in VASP, 6 runs (113 to 115 atoms): 400 to 2,580 s each on 16 vCPUs (AMD EPYC, Intel Xeon).", "r²SCAN response to a field in VASP (115 atoms): 2,000 s on 16 vCPUs (AMD EPYC).", "r²SCAN+rVV10 force constants in VASP (115 atoms): 650 s on 16 vCPUs (Intel Xeon).", "r²SCAN+rVV10 elastic constants in VASP, 6 runs (113 to 115 atoms): 680 to 1,559 s each on 16 vCPUs (AMD EPYC, Intel Xeon).", "HSE06 levels in VASP, 4 runs (114 to 115 atoms): 141 to 842 s each on 16 vCPUs (AMD EPYC, Intel Xeon).", "r²SCAN optical spectrum in VASP, 4 runs (114 to 115 atoms): 452 to 1,406 s each on 16 vCPUs (AMD EPYC).", "r²SCAN response to a field in VASP, with no result, 3 runs: 54 to 273 s each on 16 vCPUs (AMD EPYC, Intel Xeon)."]}